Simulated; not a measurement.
{"formula": "LiPd2Ge", "space_group": "Fm-3m", "property": "relaxed structure and ground state", "method": {"name": "r²SCAN+D4", "program": "dft", "in_general": "The crystal is relaxed with density functional theory in a plane-wave PAW code, using r²SCAN+D4, with spin. That is r²SCAN, a meta-GGA functional, with the D4 correction for dispersion forces. DFT starts from a learned potential's guess (PET-MAD or PET-OMat) where that lies near the starting structure, and from the starting structure too where the guess goes far. A few collinear magnetic orders are tried wherever a moment survives, and the relaxation keeps the starting symmetry unless such an order lowers it. All this is at 0 K, for perfectly ordered crystals, without zero-point energy, spin–orbit coupling or a Hubbard U. D4 adds an attraction between pairs of atoms, whose strength goes by their elements, their numbers of neighbours and their estimated charges, and a term for triples. For many elements the pairs' strength can change abruptly with the number of neighbours, which put steps of up to 40 meV per atom in the energies of their measured crystals as we scaled the cells. Such steps turned up with Be, Na, Mg, K, Ca, Cr, Mn, Fe, Co, Ni, Rb, Sr, Tc, Ru, Pd, In, Sn, Cs, Ba, Eu, Re, Os, Tl and Pb, though seldom with some of them. Smaller ones, of up to about 7 meV per atom, also turned up with some of the other elements, most often Mo and W."}, "notes": ["The dispersion term of r²SCAN+D4 can change abruptly with an atom's number of neighbours. As we scaled measured crystals' cells, this put steps of up to 23 meV per atom in the energies of some with Pd. We didn't check this crystal or its elements' references for such a step. One could make its cell and energy wrong."], "values": {"volume_Å3_per_atom": 13.55, "density_g_per_cm3": 8.96, "formation_energy_eV_per_atom": -0.59, "band_gap_eV": 0.0, "magnetic_order": "none"}, "structure": {"cell": {"a": 6.007}, "sites": [["Li", "4a", 0, 0, 0], ["Pd", "8c", 0.25, 0.25, 0.25], ["Ge", "4b", 0.5, 0.5, 0.5]], "relaxed_in": "r²SCAN+D4", "starting_structure": "a calculated one from the Materials Project", "before_relaxation": {"space_group": "Fm-3m", "cell": {"a": 6.024}, "sites": [["Li", "4a", 0, 0, 0], ["Pd", "8c", 0.25, 0.25, 0.25], ["Ge", "4b", 0.5, 0.5, 0.5]]}}, "notes_on_the_results": {"notes": ["Relaxed LiPd₂Ge: space group Fm-3m, 4 atoms in the primitive cell, 13.55 Å³ per atom, 8.96 g/cm³", "Neighbours: Li has 8 Pd at 2.60 Å and 6 Ge at 3.00 Å. Pd has 4 Li at 2.60 Å, 4 Ge at 2.60 Å and 6 Pd at 3.00 Å. Ge has 8 Pd at 2.60 Å and 6 Li at 3.00 Å.", "Formation energy: −0.590 eV per atom, from bcc Li (space group Im-3m), fcc Pd (space group Fm-3m, ferromagnetic in r²SCAN+D4, unlike the real metal; the moments lower it by about 10 meV per atom) and Ge (space group Fd-3m).", "Magnetism: no moments. No lower state came from starting with parallel spins.", "Band gap (r²SCAN+D4): none, so it is a metal. The density of states at the Fermi level, averaged over about 0.1 eV, is 0.40 per eV per atom."]}, "run_times": {"this_calculation": ["r²SCAN+D4 single point, 4 runs (4 atoms): from 3 s (6×6×6 k-mesh, spin-polarised) to 6 s (9×9×9 k-mesh, spin-polarised, light settings) on 4 vCPUs, summing to 15 s.", "r²SCAN+D4 relaxation, 2 runs (4 atoms, 5 steps): 4 s (9×9×9 k-mesh) and 12 s (16×16×16 k-mesh) on 4 vCPUs.", "r²SCAN+D4 single point with band energies (4 atoms, 9×9×9 k-mesh, bands at 145 k-points): 4 s on 4 vCPUs (AMD EPYC).", "Together these used 2.3 vCPU-minutes."]}}